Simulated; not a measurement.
{"material": "amorphous Zr₀.₆Al₀.₄O₁.₈ on monolayer MoS₂", "family": "amorphous insulators on monolayer channels", "design": {"channel": "MoS2", "host": "Zr", "guest": "Al", "share": 0.4, "nitrogen": 0}, "what": "one periodic stack of amorphous Zr₀.₆Al₀.₄O₁.₈ and monolayer MoS₂, with two interfaces", "formula": "Al16Mo12Zr24H8O76S24", "method": "A stack is periodic, with one perfect trigonal prismatic sheet of 12 formula units between the two faces of a film of the insulator. The film was melted and quenched alone by the learned potential PET-MAD, with every mass set to 25 u, and four hydrogens on each face, which extra anions balance (two H₂O in an oxide). Restraints kept it within 21 Å, the anions apart, and each hydrogen on an anion near its face. That potential, with D3's dispersion, laid the sheet on the film and set the stack's height. Then r²SCAN+rVV10 relaxed its atoms for up to about eight steps at Γ, and r²SCAN at one other k-point lined up the sheet and the film's middle by the potentials at their atoms. The insulator's edges are medians over 6 cells of the glass alone, which PET-MAD quenched and r²SCAN relaxed. They are from PBE0 with 1/ε∞ of exact exchange, in one snapshot of PET-MAD's zero-point and 300 K vibrations. The sheet is cut from the 2H crystal, as r²SCAN+rVV10 relaxes that. Its edges are the free sheet's in HSE06, each moved as spin–orbit coupling moves r²SCAN's. The code is our DFT code, but for the crystal, the spin–orbit shifts and the glass's ε∞, which are VASP's.", "check_against_measurements": {"summary": "This method failed its check, against 20 barriers for holes by photoemission on MoS₂ and WS₂ of one or more layers. A change of insulator was 1.31 eV off (root mean square), where 0.5 was allowed and predicting no change gives 1.28. The values were 1.0 eV off, and the worst, one each of TiO₂ and ZnO, 2.5 eV. Three changes of channel on silica were 0.95 eV off, against 0.57. Six conduction edges by internal photoemission were from 0.4 eV too low to 1.4 eV too high. These figures are from before hydrogen was tethered to the anions in the melt. The channel's gap, which the barrier for electrons subtracts, is unchecked, as are the density, the permittivity and the bonds.", "properties": {}}, "caveats": ["The barriers rest on the dipoles of the film's faces, which the potential and the assumed amount of hydrogen set, and the standard errors leave that out. The potential feels no long-range field, and nothing keeps a film unpolarised. So a stack's barriers are for the film's middle, between faces whose own can differ by 2 eV. An insulator that is grown on a sheet may meet it quite differently, and its screening of the sheet's gap isn't included.", "A stack has a gap if r²SCAN gives it over 0.3 eV at its one k-point. The others are averaged in, and the mean is unsound if they are the majority.", "By our own rule, a cell is partly crystallised if its cations' strongest Bragg peak is over half a perfect crystal's. Glassy ones have 0.15 to 0.4 of it, and some lie between.", "The hybrid's gaps of these glasses can miss those of real films by about 2 eV either way. Silica's is 9.9 eV against a measured 8.9 (Afanas'ev and Stesmans, 2000).", "The quick quench leaves defects in some films, such as molecules of water, or silicon with under four anions."], "against_photoemission": "This very pair wasn't compared. In the check's ZrO₂ on monolayer MoS₂, the barrier for holes is 1.51 eV below one group's measured value. In the check's ZrO₂ on multilayer MoS₂, the barrier for holes is 0.23 eV above one group's measured value. Those two groups' measurements conflict by about 1.7 eV, once the calculated change with thickness is allowed for. This design may miss by another amount.", "this_stack": {"electron_barrier_ev": 2.163, "hole_barrier_ev": 1.83, "r2scan_gap_at_one_k_point_ev": 2.135}, "mean_of_all_stacks": {"electron_barrier_ev": 2.16, "hole_barrier_ev": 1.831, "percent_with_a_gap": 100.0}, "partly_crystallised": false, "strongest_bragg_peak_of_the_cations": 0.237, "closest_pair_across_without_hydrogen": {"atoms": "S–O", "angstrom": 3.2}, "hydrogens_on_no_anion": 0, "oxygens_with_two_or_more_hydrogens": 0, "quench_ps": 14.1, "structure_from_learned_potential": {"lattice_angstrom": [[11.0, 0.0, 0.0], [-5.5, 9.526, 0.0], [0.0, 0.0, 24.279]], "sites_fractional": [["Mo", 0.1621, 0.669, 0.0668], ["S", 0.829, 0.3363, 0.0025], ["S", 0.8298, 0.3376, 0.1306], ["Mo", 0.3304, 0.0041, 0.0666], ["S", 0.9959, 0.6694, 0.0024], ["S", 0.9939, 0.67, 0.1299], ["Mo", 0.1624, 0.1705, 0.0667], ["S", 0.8288, 0.8362, 0.0024], ["S", 0.8294, 0.837, 0.1305], ["Mo", 0.3297, 0.503, 0.0669], ["S", 0.9956, 0.1699, 0.0025], ["S", 0.9944, 0.1698, 0.1302], ["Mo", 0.497, 0.8362, 0.0669], ["S", 0.163, 0.503, 0.0029], ["S", 0.1624, 0.5018, 0.1305], ["Mo", 0.4961, 0.337, 0.0669], ["S", 0.1633, 0.0038, 0.0027], ["S", 0.1629, 0.0035, 0.1304], ["Mo", 0.6627, 0.6692, 0.0667], ["S", 0.3296, 0.3371, 0.0028], ["S", 0.3293, 0.3368, 0.1309], ["Mo", 0.829, 0.003, 0.0664], ["S", 0.4962, 0.6693, 0.0029], ["S", 0.4966, 0.6696, 0.1308], ["Mo", 0.6628, 0.1703, 0.0669], ["S", 0.3295, 0.8358, 0.0033], ["S", 0.3304, 0.8375, 0.1306], ["Mo", 0.8284, 0.5024, 0.0663], ["S", 0.4966, 0.1717, 0.003], ["S", 0.4961, 0.1705, 0.131], ["Mo", 0.9955, 0.8365, 0.0662], ["S", 0.6622, 0.5029, 0.0026], ["S", 0.6628, 0.5033, 0.1307], ["Mo", 0.9952, 0.3362, 0.0665], ["S", 0.6627, 0.0034, 0.0027], ["S", 0.6633, 0.0037, 0.1309], ["Al", 0.848, 0.2482, 0.7409], ["O", 0.777, 0.5154, 0.6632], ["O", 0.7541, 0.4093, 0.5491], ["Zr", 0.0884, 0.3821, 0.6335], ["Zr", 0.5381, 0.1998, 0.7062], ["O", 0.9251, 0.5969, 0.327], ["O", 0.881, 0.2887, 0.464], ["O", 0.8285, 0.7316, 0.3828], ["O", 0.9872, 0.5155, 0.5927], ["O", 0.3729, 0.7621, 0.6621], ["O", 0.3656, 0.2167, 0.403], ["Zr", 0.6334, 0.4948, 0.5355], ["O", 0.6117, 0.0521, 0.5477], ["O", 0.0842, 0.7128, 0.7592], ["O", 0.0395, 0.8722, 0.5329], ["Al", 0.4389, 0.3759, 0.4394], ["O", 0.4636, 0.5759, 0.6903], ["O", 0.1948, 0.3131, 0.6723], ["O", 0.4985, 0.5417, 0.803], ["O", 0.5654, 0.7674, 0.3484], ["Zr", 0.8816, 0.7655, 0.4694], ["Zr", 0.9975, 0.2037, 0.5009], ["O", 0.7573, 0.0849, 0.342], ["O", 0.8957, 0.5896, 0.457], ["Zr", 0.756, 0.9156, 0.379], ["Zr", 0.1287, 0.127, 0.3965], ["O", 0.3127, 0.672, 0.4395], ["O", 0.132, 0.0288, 0.6535], ["O", 0.8487, 0.0131, 0.5401], ["O", 0.9663, 0.8826, 0.7419], ["O", 0.5542, 0.5334, 0.6044], ["Al", 0.2837, 0.2148, 0.5398], ["O", 0.4615, 0.6909, 0.5259], ["Al", 0.8111, 0.4022, 0.6221], ["O", 0.4544, 0.007, 0.8907], ["Al", 0.2187, 0.4869, 0.4094], ["O", 0.5673, 0.8198, 0.7479], ["Zr", 0.4543, 0.0811, 0.584], ["Zr", 0.6296, 0.883, 0.5093], ["O", 0.5411, 0.3902, 0.7176], ["Al", 0.6091, 0.5405, 0.6733], ["Zr", 0.174, 0.7, 0.6167], ["Al", 0.4452, 0.6371, 0.7546], ["O", 0.1475, 0.668, 0.5171], ["Zr", 0.7336, 0.5039, 0.3711], ["O", 0.4196, 0.3713, 0.5119], ["O", 0.6616, 0.0265, 0.6859], ["O", 0.0734, 0.776, 0.6588], ["O", 0.4446, 0.9976, 0.7597], ["O", 0.9786, 0.3597, 0.3002], ["Al", 0.2764, 0.6051, 0.5106], ["O", 0.1979, 0.9711, 0.8155], ["O", 0.1439, 0.6744, 0.2402], ["Al", 0.0929, 0.0293, 0.2797], ["O", 0.1684, 0.183, 0.4755], ["O", 0.6437, 0.2316, 0.6295], ["O", 0.123, 0.5475, 0.6812], ["Zr", 0.9885, 0.9712, 0.5941], ["O", 0.1975, 0.771, 0.3501], ["O", 0.3421, 0.9479, 0.4285], ["O", 0.3164, 0.8739, 0.5669], ["O", 0.0397, 0.8552, 0.2606], ["O", 0.329, 0.0856, 0.5205], ["O", 0.4993, 0.2823, 0.8258], ["O", 0.4115, 0.01, 0.6614], ["Zr", 0.4036, 0.818, 0.3819], ["O", 0.7298, 0.3132, 0.3614], ["Zr", 0.1617, 0.9303, 0.7232], ["O", 0.2116, 0.037, 0.3341], ["O", 0.3779, 0.2257, 0.6086], ["O", 0.5769, 0.5103, 0.3343], ["O", 0.7355, 0.7144, 0.6972], ["O", 0.6286, 0.8568, 0.5998], ["O", 0.1445, 0.1748, 0.2414], ["Zr", 0.951, 0.4748, 0.5038], ["O", 0.8761, 0.0122, 0.65], ["Zr", 0.0297, 0.8029, 0.3483], ["O", 0.9961, 0.405, 0.7744], ["O", 0.9251, 0.0938, 0.4246], ["O", 0.8658, 0.1061, 0.7627], ["Zr", 0.8817, 0.6615, 0.7266], ["O", 0.7666, 0.6951, 0.5382], ["Al", 0.4665, 0.5804, 0.3495], ["O", 0.2895, 0.612, 0.7802], ["Zr", 0.7558, 0.09, 0.6113], ["O", 0.3021, 0.5869, 0.3373], ["O", 0.7632, 0.5576, 0.788], ["O", 0.9658, 0.983, 0.3347], ["Al", 0.3635, 0.0685, 0.3743], ["O", 0.0763, 0.9018, 0.4283], ["O", 0.697, 0.2553, 0.7548], ["Al", 0.2668, 0.2054, 0.6662], ["O", 0.3868, 0.4875, 0.4115], ["O", 0.8837, 0.2946, 0.6685], ["Zr", 0.4113, 0.0793, 0.8268], ["O", 0.6581, 0.1916, 0.2491], ["Zr", 0.0996, 0.5627, 0.3117], ["O", 0.1167, 0.173, 0.5716], ["O", 0.1522, 0.4314, 0.4871], ["O", 0.1306, 0.3041, 0.3786], ["O", 0.5835, 0.9246, 0.432], ["O", 0.0556, 0.4889, 0.3959], ["Al", 0.5846, 0.4381, 0.7887], ["O", 0.742, 0.8319, 0.4555], ["Al", 0.4855, 0.9056, 0.7066], ["O", 0.934, 0.2691, 0.5707], ["Zr", 0.2154, 0.8831, 0.4941], ["O", 0.6247, 0.471, 0.4463], ["Al", 0.6504, 0.1566, 0.3182], ["O", 0.2519, 0.5531, 0.5867], ["Zr", 0.7822, 0.9269, 0.7235], ["Al", 0.1355, 0.5832, 0.7522], ["Zr", 0.9189, 0.277, 0.3771], ["O", 0.4792, 0.0333, 0.3387], ["Zr", 0.465, 0.6693, 0.6157], ["O", 0.3183, 0.1435, 0.726], ["H", 0.0862, 0.8095, 0.2422], ["H", 0.0985, 0.2292, 0.2448], ["H", 0.7507, 0.2554, 0.2357], ["H", 0.1288, 0.6331, 0.2043], ["H", 0.1365, 0.8825, 0.833], ["H", 0.471, 0.9531, 0.9174], ["H", 0.0333, 0.3721, 0.8029], ["H", 0.4348, 0.509, 0.8338]]}, "structure_after_r2scan": {"lattice_angstrom": [[11.0, 0.0, 0.0], [-5.5, 9.526, 0.0], [0.0, 0.0, 24.279]], "sites_fractional": [["Mo", 0.1366, 0.6716, 0.0638], ["S", 0.8025, 0.3377, 0.9993], ["S", 0.8036, 0.3385, 0.128], ["Mo", 0.3037, 0.005, 0.0638], ["S", 0.9701, 0.6716, 0.9993], ["S", 0.9692, 0.6715, 0.1278], ["Mo", 0.1368, 0.1718, 0.0639], ["S", 0.8034, 0.8381, 0.9995], ["S", 0.8039, 0.8384, 0.1284], ["Mo", 0.3039, 0.5046, 0.0636], ["S", 0.9701, 0.171, 0.9994], ["S", 0.9699, 0.1717, 0.1281], ["Mo", 0.4696, 0.8377, 0.0639], ["S", 0.1367, 0.5047, 0.9993], ["S", 0.1363, 0.5032, 0.1275], ["Mo", 0.4699, 0.3382, 0.0641], ["S", 0.1371, 0.0051, 0.9994], ["S", 0.137, 0.0051, 0.128], ["Mo", 0.6369, 0.6716, 0.0639], ["S", 0.3037, 0.338, 0.9994], ["S", 0.3033, 0.3382, 0.1283], ["Mo", 0.8038, 0.0048, 0.0639], ["S", 0.4704, 0.6715, 0.9995], ["S", 0.4699, 0.6712, 0.1282], ["Mo", 0.6364, 0.1717, 0.0641], ["S", 0.3028, 0.8376, 0.9996], ["S", 0.3037, 0.8386, 0.1281], ["Mo", 0.8031, 0.5048, 0.0636], ["S", 0.47, 0.1724, 0.9998], ["S", 0.4699, 0.1714, 0.1286], ["Mo", 0.9702, 0.8383, 0.0637], ["S", 0.6363, 0.5048, 0.9995], ["S", 0.637, 0.5049, 0.1283], ["Mo", 0.9693, 0.3374, 0.0634], ["S", 0.6372, 0.0049, 0.0002], ["S", 0.6366, 0.0047, 0.1283], ["Al", 0.8581, 0.2495, 0.7421], ["O", 0.7869, 0.5171, 0.6642], ["O", 0.7623, 0.4074, 0.5503], ["Zr", 0.0972, 0.3813, 0.6342], ["Zr", 0.5466, 0.1993, 0.7072], ["O", 0.9319, 0.5938, 0.3279], ["O", 0.8901, 0.289, 0.4647], ["O", 0.834, 0.7264, 0.3838], ["O", 0.9949, 0.5149, 0.5943], ["O", 0.3819, 0.7617, 0.6627], ["O", 0.3696, 0.213, 0.4039], ["Zr", 0.6375, 0.4886, 0.5368], ["O", 0.6196, 0.0499, 0.5493], ["O", 0.0965, 0.7159, 0.7596], ["O", 0.0439, 0.8699, 0.5335], ["Al", 0.4456, 0.3738, 0.4394], ["O", 0.4748, 0.5772, 0.6913], ["O", 0.2037, 0.3133, 0.6729], ["O", 0.5096, 0.5423, 0.8034], ["O", 0.5721, 0.766, 0.3496], ["Zr", 0.887, 0.7617, 0.4698], ["Zr", 0.0051, 0.2033, 0.5015], ["O", 0.7635, 0.0833, 0.3425], ["O", 0.9039, 0.587, 0.4574], ["Zr", 0.764, 0.9149, 0.3794], ["Zr", 0.134, 0.1239, 0.3975], ["O", 0.3186, 0.67, 0.44], ["O", 0.1416, 0.0293, 0.6539], ["O", 0.8575, 0.0131, 0.5409], ["O", 0.9769, 0.8844, 0.7432], ["O", 0.5623, 0.5326, 0.6052], ["Al", 0.2905, 0.213, 0.5401], ["O", 0.4683, 0.6907, 0.5266], ["Al", 0.8194, 0.4022, 0.6236], ["O", 0.4774, 0.0058, 0.8904], ["Al", 0.2264, 0.4855, 0.4096], ["O", 0.5764, 0.8201, 0.7487], ["Zr", 0.4622, 0.0799, 0.5847], ["Zr", 0.6382, 0.8816, 0.5102], ["O", 0.5521, 0.391, 0.7184], ["Al", 0.6194, 0.5415, 0.6742], ["Zr", 0.1816, 0.6995, 0.6179], ["Al", 0.4547, 0.6373, 0.7556], ["O", 0.1546, 0.6667, 0.5183], ["Zr", 0.7398, 0.5011, 0.3715], ["O", 0.425, 0.3701, 0.5119], ["O", 0.6689, 0.0241, 0.6858], ["O", 0.0825, 0.7766, 0.6596], ["O", 0.4543, 0.9986, 0.7604], ["O", 0.9877, 0.3573, 0.3001], ["Al", 0.2836, 0.604, 0.5111], ["O", 0.2115, 0.9729, 0.8169], ["O", 0.138, 0.6696, 0.2396], ["Al", 0.0932, 0.0256, 0.2804], ["O", 0.1742, 0.1798, 0.4764], ["O", 0.6521, 0.2318, 0.6306], ["O", 0.1314, 0.5467, 0.6824], ["Zr", 0.9974, 0.9723, 0.5949], ["O", 0.2044, 0.7701, 0.3499], ["O", 0.3453, 0.9442, 0.4288], ["O", 0.3228, 0.8731, 0.5678], ["O", 0.0427, 0.8522, 0.2614], ["O", 0.336, 0.0837, 0.5212], ["O", 0.5103, 0.2809, 0.8259], ["O", 0.419, 0.01, 0.6623], ["Zr", 0.411, 0.8167, 0.3826], ["O", 0.7391, 0.311, 0.3625], ["Zr", 0.1719, 0.9324, 0.7243], ["O", 0.2158, 0.0361, 0.3339], ["O", 0.3865, 0.2259, 0.6086], ["O", 0.5829, 0.507, 0.3346], ["O", 0.7466, 0.7152, 0.6984], ["O", 0.6384, 0.8539, 0.6003], ["O", 0.1265, 0.1669, 0.2419], ["Zr", 0.9575, 0.4735, 0.5053], ["O", 0.8854, 0.0132, 0.6507], ["Zr", 0.0358, 0.7999, 0.3487], ["O", 0.002, 0.4095, 0.7758], ["O", 0.9307, 0.0937, 0.4249], ["O", 0.8734, 0.106, 0.7635], ["Zr", 0.8927, 0.663, 0.7276], ["O", 0.7695, 0.6885, 0.5374], ["Al", 0.4737, 0.5789, 0.3496], ["O", 0.2996, 0.6138, 0.781], ["Zr", 0.7649, 0.0896, 0.6118], ["O", 0.3092, 0.5854, 0.3375], ["O", 0.7745, 0.5569, 0.7888], ["O", 0.9685, 0.9773, 0.3363], ["Al", 0.3665, 0.0646, 0.3746], ["O", 0.0824, 0.9004, 0.4287], ["O", 0.7047, 0.2524, 0.7559], ["Al", 0.2764, 0.2063, 0.6666], ["O", 0.3949, 0.4868, 0.4118], ["O", 0.8927, 0.2948, 0.6697], ["Zr", 0.4247, 0.0786, 0.8288], ["O", 0.6621, 0.1928, 0.2507], ["Zr", 0.106, 0.5606, 0.3117], ["O", 0.1253, 0.1745, 0.5723], ["O", 0.1605, 0.4303, 0.4872], ["O", 0.1381, 0.302, 0.3792], ["O", 0.5888, 0.9225, 0.4337], ["O", 0.0638, 0.4876, 0.3954], ["Al", 0.5956, 0.4381, 0.7894], ["O", 0.751, 0.8323, 0.4558], ["Al", 0.4937, 0.9049, 0.7073], ["O", 0.9426, 0.2691, 0.5716], ["Zr", 0.2204, 0.881, 0.4951], ["O", 0.6312, 0.4659, 0.4466], ["Al", 0.6562, 0.1546, 0.3196], ["O", 0.2596, 0.5517, 0.5873], ["Zr", 0.7908, 0.9274, 0.7244], ["Al", 0.1458, 0.5846, 0.7531], ["Zr", 0.9263, 0.276, 0.3775], ["O", 0.4847, 0.0311, 0.3398], ["Zr", 0.473, 0.6678, 0.6162], ["O", 0.3285, 0.1449, 0.7261], ["H", 0.0849, 0.8022, 0.2425], ["H", 0.0868, 0.2248, 0.2519], ["H", 0.7531, 0.262, 0.2375], ["H", 0.1144, 0.6249, 0.2041], ["H", 0.1449, 0.8867, 0.8349], ["H", 0.5449, 0.008, 0.9162], ["H", 0.0168, 0.388, 0.8128], ["H", 0.4537, 0.5174, 0.8365]]}, "definitions": "The barrier for holes is the channel's valence edge less the insulator's, and that for electrons is the insulator's conduction edge less the channel's. By our own rule, the glass's valence edge passes over one filled level for every 20 anions, which in oxides usually puts it 0.2 to 0.7 eV under the highest, and with nitrogen can put it further. Its conduction edge passes over up to as many empty levels that are spread over fewer than ten atoms.", "run_times": ["r²SCAN and HSE06 on the channel in our DFT code, 2 runs (3 to 12 atoms): 8 to 30 s each on 16 vCPUs (AMD EPYC, Intel Xeon).", "melt, quench and vibrations of the glass with PET-MAD, 6 runs (112 atoms): 2,454 to 3,212 s each on 4 vCPUs (AMD EPYC).", "r²SCAN relaxation of the glass in our DFT code, 6 runs (112 atoms): 98 to 473 s each on 16 vCPUs (AMD EPYC, Intel Xeon).", "levels of the glass in our DFT code, once with HSE06 and twice with dielectric-dependent PBE0, 6 runs (112 atoms): 279 to 484 s each on 16 vCPUs (AMD EPYC, Intel Xeon).", "melt and quench of the film with PET-MAD, 16 runs (124 atoms): 737 to 2,290 s each on 4 vCPUs (AMD EPYC, Intel Xeon).", "relaxation of the sheet on the film with PET-MAD and D3, 16 runs (160 atoms): 459 to 663 s each on 4 vCPUs (AMD EPYC).", "r²SCAN+rVV10 relaxation of the stack in our DFT code, 16 runs (160 atoms): 52 to 189 s each on 16 vCPUs (AMD EPYC, Intel Xeon)."]}